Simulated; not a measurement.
{"formula": "CaMgPt2Ga4", "space_group": "Amm2", "property": "orbital make-up of the electronic states", "method": {"name": "r²SCAN, with Löwdin's projections of the states", "program": "our DFT code", "known_error": "In our tests on 61 crystals, our DFT code and VASP agreed within 0.05 eV on a centre and 1 point on a share nine times in ten, but another choice of orbitals often changes a share by 10 to 60% of itself, and typically moves a centre by 0.1 eV, or by 0.3 for an early metal's d and 0.7 for a metal's p."}, "notes": ["Our DFT code projects the states on free atoms' orbitals, made orthogonal by Löwdin's method, and our own script averages over energy, so counts and shares are approximate.", "A shell's centre is the mean energy of the middle 80% of its filled states, over all its element's atoms, and its marks are the means around their 10% and 90% points. Its count includes its share of the bonds, so a formally empty shell has one too.", "Energies are from the Fermi level, and states are counted down to −12 eV, or −17 for Ga 4s and Ga 4p. A shell may have gaps between its marks, so its centre is a mean and needn't be a level. Weight in a distant band can pull a mark far out, and the centre too.", "Densities of states are of both spins, and are converged to about 5%, except beside narrow peaks and in dips. Those at the Fermi level are averaged over about 0.1 eV, so beside a steep edge they take in its tail.", "The rest of the states lies in shells that aren't named, such as most elements' outer s, or in no orbital, as between the atoms. Most metals' empty p shells aren't projected on, so their neighbours' counts and shares take in part of that weight.", "The empty d shell of Ca is projected on for the shares, and not for the counts.", "The d shell of Ca is wide enough to take in part of the neighbours' states, so its weight at the Fermi level can be too high.", "These states are calculated without spin–orbit coupling, which would split Pt 5d."], "values": {"filled_shells": {"Pt 5d": {"electrons_per_atom": 9.1, "centre_eV": -3.82, "lower_mark_eV": -5.4, "upper_mark_eV": -2.2}, "Ga 4s": {"electrons_per_atom": 1.2, "centre_eV": -6.57, "lower_mark_eV": -9.4, "upper_mark_eV": -1.7}, "Ga 4p": {"electrons_per_atom": 2.4, "centre_eV": -3.39, "lower_mark_eV": -7.6, "upper_mark_eV": -0.5}}, "states_at_the_fermi_level_per_eV_per_atom": 0.32, "mean_states_per_eV_per_atom_in_ranges_from_the_fermi_level": {"−1.5 to 0 eV": 0.39, "−0.3 to 0 eV": 0.34, "0 to 0.3 eV": 0.3, "0 to 1.5 eV": 0.26}, "shares_at_the_fermi_level_percent": {"Ga 4p": 56, "Pt 5d": 15, "Ca 3d": 11, "Ga 4s": 8, "the rest": 11}, "states_at_the_fermi_level_per_eV_per_atom_of_its_element": {"Ca 3d": 0.27, "Pt 5d": 0.19, "Ga 4s": 0.051, "Ga 4p": 0.36}}, "structure": {"cell": {"a": 7.049, "b": 4.194, "c": 9.691}, "sites": [["Ca", "2a", 0, 0, 0], ["Mg", "2b", 0.5, 0, 0.1503], ["Pt", "2a", 0, 0, 0.2858], ["Pt", "2b", 0.5, 0, 0.866], ["Ga", "4c", 0.2043, 0, 0.7108], ["Ga", "4c", 0.3068, 0, 0.4342]], "relaxed_in": "r²SCAN", "starting_structure": "a calculated one from the Open Quantum Materials Database"}, "ground_state": {"method": "r²SCAN", "program": "our DFT code", "energy_above_hull_meV_per_atom": 30, "magnetic_order": "none"}, "notes_on_the_results": {"notes": ["Within 1.5 eV of the Fermi level the density of states, per eV and atom and averaged over about 0.1 eV, is highest (0.44) at −0.90 eV. Within 1.5 eV of the Fermi level it is lowest (0.19) at +1.45 eV."]}, "run_times": {"this_property": ["Our DFT code, r²SCAN single point with density of states, 2 runs (8 atoms, 405 k-points, 2,890-point k-mesh for the density of states): 40 to 45 s each on 16 vCPUs (AMD EPYC).", "Of these, the runs added for the analysis of the shells (methods run: r²SCAN) used 11 vCPU-minutes.", "Of these, the runs added for the analysis of the Fermi level (methods run: r²SCAN) used 12 vCPU-minutes.", "A calculation may also rest on runs that weren't added for it."]}}